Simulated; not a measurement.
{"formula": "Sc6Pd5Ge", "space_group": "P2/m", "property": "electric field gradients and quadrupole couplings", "method": {"name": "r²SCAN", "program": "our DFT code", "known_error": "In our tests on 74 crystals, 83 quadrupole couplings of various elements lay typically 10% from the measured ones, and within 25% four times in five, though small ones can be far off."}, "notes": ["The gradients are for atoms at rest. Vzz is the tensor's principal value of largest size. A coupling is the size of eQVzz/h, for the isotope's tabulated quadrupole moment Q (Stone, IAEA, INDC(NDS)-0833, 2021). A site's number counts its element's sites in the structure's order."], "caution": "Some of these results are doubtful; see the notes after them.", "structure": {"cell": {"a": 4.672, "b": 6.585, "c": 7.397, "beta": 108.06}, "sites": [["Sc", "2i", 0, 0.2486, 0], ["Sc", "4o", 0.3323, 0.2488, 0.6658], ["Pd", "1d", 0.5, 0, 0], ["Pd", "2m", 0.1652, 0, 0.3304], ["Pd", "2n", 0.1721, 0.5, 0.3414], ["Ge", "1e", 0.5, 0.5, 0]], "relaxed_in": "r²SCAN", "starting_structure": "a guess, made by putting other elements into a known structure and scaling its cell"}, "values": {"sites": {"Sc1": {"Vzz_1e21_V_per_m2": 0.31, "asymmetry": 0.26, "Vzz_axis": "at 87° to its shortest bond (to Pd)", "isotope": "45Sc", "quadrupole_coupling_size_MHz": 1.67, "highest_NQR_line_MHz": 0.355}, "Sc2": {"Vzz_1e21_V_per_m2": 0.48, "asymmetry": 0.71, "Vzz_axis": "along its bonds to Ge and Pd", "isotope": "45Sc", "quadrupole_coupling_size_MHz": 2.56, "highest_NQR_line_MHz": 0.519}, "Pd1": {"Vzz_1e21_V_per_m2": null}, "Pd2": {"Vzz_1e21_V_per_m2": 1.04, "asymmetry": 0.26, "isotope": "105Pd", "quadrupole_coupling_size_MHz": 16.6, "highest_NQR_line_MHz": 4.91}, "Pd3": {"Vzz_1e21_V_per_m2": null}, "Ge": {"Vzz_1e21_V_per_m2": 0.68, "asymmetry": 0.41, "isotope": "73Ge", "quadrupole_coupling_size_MHz": 3.2, "highest_NQR_line_MHz": 0.527}}}, "ground_state": {"method": "r²SCAN", "program": "our DFT code", "energy_above_hull_meV_per_atom": 28, "magnetic_order": "none"}, "notes_on_the_results": {"notes": ["In 10²¹ V/m², Vzz comes out as +1.0 (asymmetry 0.10) at Pd1 and +0.61 (asymmetry 0.32) at Pd3. That isn't given as a value, since it changes much with the k-points.", "At Sc1, a coarser mesh of k-points changes the gradient by 7%.", "The gradient at Pd2 is what is left of large parts that cancel. In our repeats of gradients over 0.3 × 10²¹ V/m² that passed our other checks, our DFT code's and VASP's sizes differed by over a quarter at 3 of 36 sites of Pd and 12 of 55 of Pt.", "At Pd2 and Ge, a coarser mesh of k-points may change the gradient by up to a quarter, or by 0.04 × 10²¹ V/m² where it is small.", "The remaining notes are on the crystal's structure and ground state.", "The crystal's structure is within 0.1 Å of space group Cmmm."]}, "run_times": {"this_property": ["Our DFT code, r²SCAN single point with electric field gradients, 2 runs (12 atoms): 13 s (400 k-points) and 34 s (900 k-points) on 16 vCPUs (Intel Xeon)."]}}